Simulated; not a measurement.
{"formula": "FeS", "space_group": "Cmme", "property": "refractive index and optical absorption", "method": {"name": "r²SCAN+rVV10 by independent particles, moved to HSE06's gap, without excitons, local fields, phonons or spin–orbit coupling", "program": "The DFT code for HSE06 without symmetry, with its own PAW data, and the DFT code for the rest", "known_error": "We have no test on magnets, and in our tests on 54 other crystals with direct gaps over 1.2 eV, it missed the refractive index measured below the gap by 3% on average."}, "notes": ["HSE06 can open a false gap in a magnetic chalcogenide, pnictide or intermetallic compound of V, Cr, Fe, Co or Ni that is really a metal, or make a real gap far too wide: in one of our tests three times the measured one.", "The onsets share the error of HSE06's gap. In our tests on 44 magnetic insulators of 3d metals, HSE06 missed the measured gap, mostly an edge of absorption, by 0.7 eV on average, and was usually too wide.", "The remaining notes are on the crystal's structure and ground state.", "In square sheets of Fe in tetrahedra, r²SCAN gives moments that are too large, and often a gap. Real crystals with such sheets are mostly metals, with smaller moments or, as in FeSe and LiFeAs, no magnetic order.", "r²SCAN+rVV10 can choose the wrong magnetic order, or give one to a crystal that really has none."], "caution": "Some of these results are doubtful; see the notes after them.", "values": {"refractive_index_at_long_wavelengths": 2.82, "electronic_permittivity": 8.12, "refractive_index_at_589_nm": 3.23, "refractive_index_at_589_nm_by_polarisation": {"along a": 3.91, "along b": 3.37, "along c": 2.41}, "birefringence_at_long_wavelengths": 0.932, "birefringence_at_589_nm": 1.495, "abbe_number": null, "onset_of_direct_absorption_at_1_per_μm_eV": 2.24, "onset_above_band_gap_eV": 0.22, "onset_of_direct_absorption_at_10_per_μm_eV": 2.85, "direct_absorption_at_589_nm_per_μm": 0, "efficiency_of_an_ideal_solar_cell_0.5_μm_thick_by_direct_absorption_percent": 15.6}, "structure": {"cell": {"a": 5.303, "b": 5.51, "c": 5.025}, "sites": [["Fe", "4a", 0.25, 0, 0], ["S", "4g", 0, 0.25, 0.2506]], "relaxed_in": "r²SCAN+rVV10", "starting_structure": "a calculated one from the Open Quantum Materials Database"}, "ground_state": {"method": "r²SCAN+rVV10", "program": "dft", "energy_above_hull_meV_per_atom": 0, "magnetic_order": "antiferromagnetic"}, "notes_on_the_results": {"notes": ["Every transition is moved up by 1.55 eV, which makes the least direct gap 2.24 eV, as in HSE06. The band gap in HSE06 is 2.02 eV, and without phonons nothing is absorbed between the two. The spectrum's run in the DFT code moved the transitions up by 1.23 eV, and our own script moved them from there to HSE06's direct gap, keeping their dipoles and finding the change in ε₁ by the Kramers–Kronig relation.", "Those HSE06 gaps are of the lowest state from five starts without symmetry, on the same structure, which wasn't relaxed in that state. The spectrum's shape is still that of r²SCAN+rVV10's own state, whose orbitals may be filled another way, so it's less sure than usual, above all near the edge.", "The transition across r²SCAN+rVV10's least direct gap is weak: its Kane energy 2|p|²/m is 0.12 eV, as a mean over polarisations (0.35 along a, 0.00 along b and 0.00 along c). The first transition at that point whose mean Kane energy is 1 eV or more lies 1.70 eV higher.", "Some polarisation reaches 1 per μm at 2.24 eV, and at 2.69 eV all of them do, a spread of 0.45 eV. By axis, it is first reached at 2.24 eV along a, 2.37 eV along b and 2.69 eV along c.", "Up to 9 eV, the mean ε₂, smoothed by 0.1 eV, has 5 peaks, of which the lowest in energy and the most prominent are 1.7 at 2.4 eV, 16 at 3.4 eV, 15 at 4.0 eV and 5.7 at 8.1 eV.", "The mean index rises by 0.2475 from 656 to 486 nm, for an Abbe number of 9.0, which doesn't count, since the crystal absorbs at or near those wavelengths.", "The mean indices, the absorption, its onsets and the efficiency are from n and k averaged over the three principal polarisations, whose permittivities are the eigenvalues of the complex tensor. The electronic permittivity is the mean of those eigenvalues in the static limit, and so needn't be the mean index squared.", "Sunlight (AM1.5G) offers 14.2 mA/cm² above the band gap of 2.02 eV, of which a film 500 nm thick on a mirror, with no reflection at its front, absorbs 9.9 by direct transitions. With only the radiative loss of a perfect absorber with that gap, a film's efficiency would be 15.6%. That is as uncertain as the absorption near the edge.", "The shift exceeds the gap that it corrects, so the strength of the absorption near the edge is uncertain. Where that absorption is strong, the index is uncertain too, even at long wavelengths. In a magnet one shift for all transitions is crude, and those within an ion's own shell, which colour many such crystals, are missing. Local fields would lower the index and the absorption most for light polarised perpendicular to its layers. In our tests on four layered semiconductors, that index less the one within the layers was 0.2 to 0.6 too high, so a large birefringence may be half the real one, and a small one many times too small or of the wrong sign.", "The remaining notes are on the crystal's structure and ground state.", "The crystal's relaxation moved far from the starting structure.", "The crystal's relaxation began in space group Cmce with 8 atoms in the primitive cell, and ended within 0.03 Å of the higher symmetry of space group Cmme."]}, "run_times": {"this_property": ["HSE06 single point with band energies (8 atoms, 48 k-points, bands at 7 k-points, spin-polarised): 23 s on 16 vCPUs (AMD EPYC).", "HSE06 single point with band energies (8 atoms, 48 k-points, spin-polarised, from the usual start, bands at 7 k-points): 1.8 min on 16 vCPUs (Intel Xeon).", "HSE06 search for a lower state (8 atoms, 48 k-points, spin-polarised, without symmetry, with all 5 starts and their SCFs on moved atoms, bands at 11 k-points): 5.9 min on 16 vCPUs (Intel Xeon).", "r²SCAN+rVV10 single point with independent-particle optics (8 atoms, 245 k-points, 94 bands, k·p interpolation between the k-points, spin-polarised): 99 s on 4 vCPUs (AMD EPYC).", "r²SCAN+rVV10 single point with independent-particle optics (8 atoms, 245 k-points, 1 k-point for the optics, 32 empty bands, spin-polarised): 56 s on 4 vCPUs (AMD EPYC).", "Together these used 2.3 vCPU-hours.", "Of these, the runs added for an absorption spectrum (methods run: r²SCAN+rVV10) used 10 vCPU-minutes.", "A calculation may also rest on runs that weren't added for it."]}}